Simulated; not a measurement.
{"film": "Ni2Al3", "face": "Ni₂Al₃(10-11)", "precursor": "Ni(CO)4", "co_reactants": ["AlH3(N(CH3)3)"], "about": "A calculated cycle of thermal atomic layer deposition (ALD), in growth on one face of the film itself, so it says nothing of nucleation on another material. Its values are calculated, and use a measurement only where they say so. The precursor and the process may never have been tried, and volatility wasn't calculated. * marks an adsorbed species, (g) a gas and (s) a solid. Formulas show which atoms are joined, and no multiple bonds.", "caveat": "In rev-vdW-DF2's tests of this slab with Cl, CO and an adatom, a finer k-mesh than the energies' moved an energy of adsorption by up to 0.01 eV (0.9%), a wider cell (where the site was the same) by 0.01 eV (0.9%), and more held layers by 0.04 eV (2.9%), where the percentages are of those energies' mean size.", "series": ["Thermal ALD on Ni₂Al₃(10-11) with AlH3(N(CH3)3), in which the metal's precursor changes", "Thermal ALD on Ni₂Al₃(10-11) from Ni(CO)4, in which the co-reactant changes", "Thermal ALD from Ni(CO)4 and AlH3(N(CH3)3), in which the film or its face changes"], "conditions": "Ni(CO)4 at 10 Pa for 2 s, then AlH3(N(CH3)3) at 100 Pa for 10 s, each followed by 5 s in vacuum.", "method": {"slab": "The slab was cut from the crystal at rev-vdW-DF2's lattice (a = 4.023, c = 4.895 Å), and is 8.5 Å thick, with its lowest 56% of atoms held and Al outermost. In rev-vdW-DF2 it had the lowest surface energy of 27 endings of 9 low-index faces that aren't polar, each in its smallest cell, at chemical potentials midway between those of the film's equilibria with its two neighbouring solids.", "dft": "Plane-wave PAW DFT in our DFT code. Each adsorbed fragment and each step was calculated alone on a slab about 11 to 14 Å wide. Learned potentials proposed poses and paths, and rev-vdW-DF2 gave the structures and the adsorbates' harmonic vibrations. r²SCAN+rVV10, optB88-vdW and RPBE are single points on those. optB88-vdW is close kin to rev-vdW-DF2, so their agreement shows little. RPBE has no dispersion, and can leave a molecule unbound on those structures, which acts as a false barrier to its landing, so its kinetics means little for bulky precursors.", "network": "The steps were listed by rule: the loss of each ligand, the scissions of small fragments, chosen transfers of H and of ligands, and the ways to volatile products. A step outside that list may be faster. A metal complex or silane that any of our cycles doses is taken only in the pose in which it lands, even where a step makes it on the face. Some have a form that is lower by 0.2 to about 2 eV, so such a step can be far too slow. A larger ligand breaks down only by the one or two routes that a rough search with the learned potential PET-MAD found easiest, and takes H in one order. That choice matters: for one Ru precursor, adding other cycles' carbon fragments cut the growth 7 to 600 times, and the precursor's own deposition thousands of times. The co-reactant by itself runs on all this cycle's steps, which depend on the precursor's ligands, so its own deposit, and whether growth counts as self-limited, can differ greatly between cycles on one face.", "rates": "Harmonic transition-state theory, on the adsorbates' own modes less a saddle's lowest, with those under 50 cm⁻¹ raised to that, and ideal gases with their full entropy. There's no tunnelling, and equivalent paths count once. Diffusion and a molecule's landing in its adsorbed state are assumed to have no barrier. An atom joins or leaves a solid, with no barrier, as a bare adatom. On a flat face a lone one usually lies well above the solid, so the last ligand may leave more easily at a real step or island. A metal atom can also do so with one of the face's O, as at a kink, and in a further run with one halogen. Either can give etching, which may or may not be real. Where DFT's layers of a compound film's own elements, or of Al or Zn, gather into islands, atoms also pass straight between those and the solids, which can speed etching as well as growth, though a step's values are a lone adatom's. Other atoms first have to leave theirs.", "simulation": "Our own mean-field rate equations, with 15 sites a nm² and nothing fitted to measurements, ran from the clean face for up to 100 cycles. Residues can go on building up for thousands, so even a growth that isn't marked as still changing may later fall, or stop. By-products never return, one with a metal, Si or B but no C or H leaves no faster than its vapour pressure in that functional allows (where it isn't also a reactant, and the calculated solids and 100 Pa of O2 can make it up; RPBE's is often many powers of ten above the others', and can give false etching), and the face keeps its structure. In a cycle, residues stay on top and block the face, and a solid that their chemical potentials favour is only noted. The precursor was also run by itself, on the steps that all its cycles on this face share, and once more with its metal's carbides, nitrides, oxides and phosphides free to grow and one atomic layer of the film within reach. Any carbon of its own can also become graphite, with no barrier, in a third such run, and in no other. In those three its own O, and its N except on a nitride, are crowded as its other fragments are. No other solid has a surface of its own, so the model can miss the growth of an oxide that ends a real window. The cycles ended sooner only where they repeated exactly, or were very slow to integrate. Any others are marked as still changing if their deposit varied by over 5% plus 0.005 atoms a nm² in the last 30, unless they swing. A swing's mean can depend on the time steps. The metal and each calculated compound of the film's two elements can grow, with no barrier to nucleation or to mixing, though a bare metal atom reaches a compound only through its pure solid, and one atomic layer of the earlier film can react in each cycle, or in the whole of a reactant's run by itself. Many windows rest on that depth. Bare foreign adatoms that are under 1e-20 a site name no solid, unless the face also holds islands of them, or bare carbon chains.", "crowding": "A fragment's binding weakens as in DFT's layers of it, or of one with the same two or more atoms other than H, and steeply beyond the densest, which a small cell can make too sharp for a large ligand. Any other, and NH3, is raised by the layer's spreading pressure times its van der Waals footprint, and if it's volatile by at most its binding. Any attraction in DFT's layers is left out, unless single atoms gather into islands. A gas with a calculated vapour pressure counts as volatile above 1e-4 Pa, a sharp switch that can itself start or stop the growth. Only this cycle's own layers lend their curves, so another cycle on this face may crowd the same fragment differently. A molecule that may lie on top of the layer takes almost no room, so one that evaporates slowly can pile up past a layer. A metal complex's saddle is raised as its reactants are, and any other by the mean of its two sides. There are no hydrogen bonds between unlike species, so NH3 and H2O are hindered too much. In 5678 of our rev-vdW-DF2 calculations of a fragment or a saddle in a layer of another, made after this rule was chosen, the mean rise was 0.52 eV, and 0.80 eV by this rule, whose mean error was 0.50 eV (77% of the rises' mean size). 40% of those layers were of O, CO, Cl or F, and 75% on pure metals. A full layer can jam, since a step's products need their whole size in it, which can give a false lack of growth. Growth can be very sensitive to those sizes: making one residue 7% smaller cut one cycle's a hundredfold, and giving fragments that differ only in H their own sizes, in place of one, moved some onsets by over 200 K, in several functionals alike. The model also assumes that H crowds only H, that bare metal atoms crowd only each other, that a co-reactant's own O, N, halogen, Si, B, Al or Zn species crowd only each other (but for O beside a halide or oxide precursor), and that all the rest crowd each other. In DFT's layers those groups do crowd each other. The assumption stands in for a real layer's defects and for reactions on top of it, so the groups' amounts can add up to more than a real face holds. One further run has a single group. Where a layer was calculated in two cells, and its lone fragment binds more strongly in the wider one than in the narrower, that gain is left out, as is any smaller repulsion. Once off its Al, the alane's amine is crowded with the precursor's residues, on its own layer's curve, but is raised by at most its binding."}, "checks_against_measurements": ["This model missed our pass mark against published processes (70% of each outcome right, and temperatures within 50 K, better than guessing their median and 75% in order). So did an earlier version, whose cases guided its changes. It ran at its own doses, on flat faces, and is fitted to no case, but wasn't built blind to any. Growth counted, self-limited or not, at any temperature that the paper tried, unless one foreign solid stayed favoured. The figures are rev-vdW-DF2's. Its new cases are too few for a pass. Of 6 processes that grew the metal, it grew it in 3, but all of those are just old cases with one more dose. In 6 that grew an oxide or a nitride, it grew no metal, but nothing else either. For 7 precursors, its temperatures of decomposition were a mean 219 K from the published ones (42% of the absolute temperature; +162 K with its sign), or 120 K (23%; +40 K) if their carbon can become graphite, against 85 K for guessing their median. Many of the published ones are only upper bounds, and one is disputed. On the old cases, which are no test of the changes, it grew the metal in 19 of the 24 that did (RPBE in 4, and rev-vdW-DF2 in 2 if every adsorbate crowds every other), and wrongly in 3 of the 11 that didn't. It was off by 78 K (16%; +58 K) in 18 lowest reported temperatures of growth, against 47 K for guessing, and by 267 K (50%; +255 K) in 8 of decomposition, or 126 K (24%; +37 K) with graphite, against 86 K. Temperatures outside 50 to 650 °C count as those ends, and without graphite 9 of the 15 precursors didn't decompose below 650 °C. Most of the processes that grew the metal burn the ligands of Ru, Rh or Ir, and none confirms the model's growth from a chloride, or of a silicide or an aluminide.", "The model also missed our pass mark on published processes for Co, Cu, Ni, Pt, W and four nitrides, with no silicide or aluminide among them. They were listed beforehand, but the model was then changed after runs on closely related cycles, and a few weren't calculated. In rev-vdW-DF2 it grew the metal in 13 of 15 that did (7 if every adsorbate crowds every other, and 4 in RPBE), though two of those were only a Cu precursor's own decomposition. The count stayed at 13 until more of nitrogen's steps were added, which made it 14, but that came after these results had been seen, so the gain is no test. It grew the metal in just 2 of 12 more that had been set aside as poorer tests. It grew a conducting nitride in 2 of 10 that did, and only from 450 °C. Of 28 that gave an oxide, another nitride or nothing, it wrongly grew the conductor in 11 (4 with that crowding), and nothing in 14. With O₂ or O₃ as the only co-reactant, all 12 processes of Co, Cu, Ni and W really gave oxides, but it gave the metal in 7. It was off by a mean 122 K (23% of the absolute temperature; +89 K with its sign) in 11 lowest reported temperatures of growth, most of all on the nitrides, against 79 K for guessing their median. In 11 temperatures of decomposition, many only bounds and none on Cu or Ni, it was off by 264 K (51%; +264 K), or 135 K (26%; +84 K) with graphite, against 66 K. Those figures count as 650 °C the 2 that didn't grow below that, and the 7 that didn't decompose (1 with graphite).", "Against the tabulated enthalpies of 26 whole reactions of 12 precursors (halides, carbonyls and RuO₄), for each molecule of precursor, the mean absolute error was 1.57 eV (47% of the mean size) in rev-vdW-DF2, 1.59 (47%) in r²SCAN+rVV10, 1.94 (57%) in optB88-vdW and 1.76 (52%) in RPBE. Every one was too far uphill in every method, so the methods' spread doesn't show this error. VASP repeated three of them in all but RPBE, and was a further 0.05 to 0.36 eV uphill (2% to 13% of the error). In rev-vdW-DF2, 93 differences between them of over 0.3 eV (5.1 on average) were 15% off, and 95% had the right sign. So rev-vdW-DF2 missed our pass mark (0.5 eV and 15%). For 3 that burn two precursors' ligands, the mean absolute error was 5.53 eV (8.9% of the mean size) in rev-vdW-DF2, 4.46 (7.1%) in r²SCAN+rVV10, 5.67 (9.1%) in optB88-vdW and 4.88 (7.8%) in RPBE. So rev-vdW-DF2 missed our pass mark (the same).", "Against 15 barriers of small molecules on Ru, Rh, Ir and NiAl, derived from measurements (three are those of functionals that match molecular beams, one of them RPBE), the mean absolute error was 0.41 eV (46% of the mean size) in rev-vdW-DF2, 0.50 (55%) in r²SCAN+rVV10, 0.35 (39%) in optB88-vdW and 0.16 (18%) in RPBE. On average rev-vdW-DF2 put the 7 from the gas 0.56 eV (77%) too low, the 5 splittings on the surface 0.29 eV (31%) too low and the 3 recombinations 0.28 eV (22%) too high. In rev-vdW-DF2, 29 differences between them of over 0.2 eV (0.87 on average) were 58% off, and 86% had the right sign. So rev-vdW-DF2 missed our pass mark (0.2 eV and 25%, with differences under 50% off and 85% right in sign). RPBE met it. Trends between faces are barely tested. No measured case had a halogen, a precursor or a large ligand, or was on Mo or a silicide.", "Against 9 binding energies of H, O and small molecules on Ru, Rh and Ir, derived from measurements, the mean absolute error was 0.33 eV (29% of the mean size) in rev-vdW-DF2, 0.49 (43%) in r²SCAN+rVV10, 0.33 (29%) in optB88-vdW and 0.29 (25%) in RPBE. In rev-vdW-DF2, all of them were too strong. RPBE's error is mostly that of NH₃ and two alkanes, which it binds too weakly or not at all. In rev-vdW-DF2, 7 differences between them of over 0.2 eV (0.61 on average) were 25% off, and 100% had the right sign. So rev-vdW-DF2 missed our pass mark (0.2 eV and 25%, with differences under 50% off and 85% right in sign). Trends between faces are barely tested. No measured case had a halogen, a precursor or a large ligand, or was on Mo or a compound."], "this_network": {"fragments": 68, "steps": {"with a saddle": 107, "with no saddle on their lowest proposed path": 1, "with an estimated top": 1}, "layers": 19}, "how_steps_are_given": "Each functional's list is the reaction energy and the barrier (electronic, in eV), and log10 of the rate constant per second at 200, 300 and 400 °C. All are for the bare face, and count from reactants that lie apart, so crowding changes them. A rate is the constant times each reactant's coverage, and a landing's is for one site at its dose's pressure. The bonds and the prefactor are rev-vdW-DF2's, and the prefactor goes with the electronic barrier at 300 °C. The lists of fastest steps rank only scissions, chosen transfers and desorption, and not additions or most other reverse steps, which may be faster.", "cycle": {"simulation": "rev-vdW-DF2's at 75 °C", "outcome": "unlimited growth, off the film's composition, with solid C favoured; the co-reactant by itself, from the clean face, goes on depositing its own metal", "its last cycle's balance for each Ni atom, to two figures, without traces but with side reactions, which an endless supply of gas can make huge": "1700 AlH3(N(CH3)3)(g) + 0.97 Ni(CO)4(g) → 0.017 Ni2Al3(s) + 0.96 NiAl3(s) + 1700 Al(s) + 1700 N(CH3)3(g) + 3.9 CO(g) + 2600 H2(g)", "route": "One closed route along that cycle's net flows, for one unit of NiAl3. Others run beside it, so its net reaction needn't be the balance.", "net": {"reaction": "3 AlH3(N(CH3)3)(g) + Ni(CO)4(g) → NiAl3(s) + 3 N(CH3)3(g) + 4 CO(g) + 9/2 H2(g)", "electronic energy, and free energy at 200, 300 and 400 °C with each gas at 1 bar, in eV": {"rev-vdW-DF2": [1.24, -3.58, -4.51, -5.44], "r²SCAN+rVV10": [1.44, -3.38, -4.31, -5.24], "optB88-vdW": [1.71, -3.11, -4.04, -4.96], "RPBE": [0.45, -4.37, -5.3, -6.22]}, "agreement": "The functionals agree on the sign at 300 °C, where they differ by up to 1.26 eV, or 28% of its mean size.", "by_other_methods": {"about": "Enthalpy at 298 K, partly from measurement. The gases and the solid's free atoms are in each method, in Gaussians, with rev-vdW-DF2's vibrations. The atoms condense by their elements' measured enthalpies of sublimation (CRC Handbook, 2000), and a compound forms from its elements in rev-vdW-DF2. It has no spin–orbit coupling, whose lowering of a heavy atom would put deposition further downhill. No rate or simulation uses it. Against the tabulated enthalpies of 12 reductions of gaseous halides and oxides by H₂, the mean absolute error was 0.46 eV (20% of the mean size) in ωB97M-V, 0.55 (23%) in ωB97M(2) and 0.35 (15%) in CCSD(T). So ωB97M-V missed our pass mark (0.5 eV and 15%). On the 26 reactions by which the slabs' methods were checked, the mean absolute error was 0.72 eV (21% of the mean size) in ωB97M-V, 0.85 (25%) in ωB97M(2) and 0.32 (9.4%) in CCSD(T). On the 3 that burn ligands, the mean absolute error was 1.68 eV (2.7% of the mean size) in ωB97M-V, 1.68 (2.7%) in ωB97M(2) and 0.32 (2.1%) in CCSD(T) (on the 1 that gave a value). No scored case had Rh or Ir. The double hybrid ωB97M(2) can break down on Ni and Co complexes: it gives 4.0 eV for Ni(CO)4 → Ni + 4 CO, over twice CCSD(T)'s 1.9. No scored case had Co.", "enthalpy_at_25_°C_eV": {"CCSD(T)": 0.54, "ωB97M-V": -0.38, "ωB97M(2)": 2.87}}}, "doses": [{"dose": "Ni(CO)4", "sum": "Ni(CO)4(g) + 3 Al* → NiAl3(s) + 4 CO(g)", "steps": [{"step": "Ni(CO)4(g) → Ni(CO)4*", "rev-vdW-DF2": [-2.14, 0.0, 3.8, 3.7, 3.7], "r²SCAN+rVV10": [-2.46, 0.0, 3.8, 3.7, 3.7], "optB88-vdW": [-2.34, 0.0, 3.8, 3.7, 3.7], "RPBE": [-0.37, 0.0, 1.5, 0.8, 0.4]}, {"step": "Ni(CO)4* → Ni(CO)3* + CO*", "rev-vdW-DF2": [-0.7, 9.8, 10.2, 10.5], "r²SCAN+rVV10": [-0.89, 0.19, 10.3, 10.7, 10.9], "optB88-vdW": [-0.61, 0.26, 9.5, 10.0, 10.3], "RPBE": [-0.83, 0.23, 9.9, 10.3, 10.6], "bonds_at_the_saddle": "Ni–C 2.79 Å", "log10_prefactor": 12.3}, {"step": "Ni(CO)3* → Ni(CO)2* + CO*", "rev-vdW-DF2": [-0.75, 0.26, 10.2, 10.6, 11.0], "r²SCAN+rVV10": [-0.86, 0.33, 9.4, 10.0, 10.5], "optB88-vdW": [-0.79, 0.27, 10.1, 10.6, 10.9], "RPBE": [-0.78, 0.19, 10.9, 11.3, 11.5], "bonds_at_the_saddle": "Ni–C 2.67 Å", "log10_prefactor": 13.0}, {"step": "Ni(CO)2* → Ni(CO)* + CO*", "rev-vdW-DF2": [0.27, 0.85, 4.0, 5.5, 6.6], "r²SCAN+rVV10": [0.31, 1.1, 1.4, 3.4, 4.8], "optB88-vdW": [0.19, 0.81, 4.4, 5.9, 6.9], "RPBE": [0.59, 0.83, 4.2, 5.7, 6.8], "bonds_at_the_saddle": "Ni–C 2.67 Å", "log10_prefactor": 13.0}, {"step": "Ni(CO)* → Ni* + CO*", "rev-vdW-DF2": [0.51, 0.95, 2.9, 4.6, 5.8], "r²SCAN+rVV10": [0.51, 1.1, 1.2, 3.2, 4.7], "optB88-vdW": [0.42, 0.89, 3.5, 5.1, 6.2], "RPBE": [0.84, 0.94, 3.0, 4.7, 5.9], "bonds_at_the_saddle": "Ni–C 2.59 Å", "log10_prefactor": 12.9}, {"step": "CO* → CO(g)", "times": "4", "rev-vdW-DF2": [1.4, 1.4, 2.3, 4.8, 6.5], "r²SCAN+rVV10": [1.64, 1.64, -0.2, 2.7, 4.8], "optB88-vdW": [1.44, 1.44, 1.9, 4.5, 6.3], "RPBE": [0.75, 0.75, 9.2, 10.5, 11.4], "log10_prefactor": 17.1}, {"step": "Ni* → Ni(s)", "reaction_energy_eV": {"rev-vdW-DF2": 0.06, "r²SCAN+rVV10": -0.2, "optB88-vdW": 0.13, "RPBE": 0.2}}, {"step": "1/3 Ni(s) + Al* → 1/3 NiAl3(s)", "times": "3", "reaction_energy_eV": {"rev-vdW-DF2": -0.47, "r²SCAN+rVV10": -0.54, "optB88-vdW": -0.41, "RPBE": -0.43}}]}, {"dose": "AlH3(N(CH3)3)", "sum": "3 AlH3(N(CH3)3)(g) → 3 Al* + 3 N(CH3)3(g) + 9/2 H2(g)", "steps": [{"step": "AlH3(N(CH3)3)(g) → AlH3(N(CH3)3)*", "times": "3", "rev-vdW-DF2": [-2.08, 0.0, 4.9, 4.9, 4.9], "r²SCAN+rVV10": [-2.41, 0.0, 4.9, 4.9, 4.9], "optB88-vdW": [-2.03, 0.0, 4.9, 4.9, 4.9], "RPBE": [-1.3, 0.0, 4.9, 4.9, 4.9]}, {"step": "AlH3(N(CH3)3)* → AlH2(N(CH3)3)* + H*", "times": "3", "rev-vdW-DF2": [0.09, 0.49, 9.1, 9.9, 10.5], "r²SCAN+rVV10": [0.17, 0.61, 7.9, 8.9, 9.7], "optB88-vdW": [0.06, 0.49, 9.1, 9.9, 10.5], "RPBE": [0.03, 0.41, 9.9, 10.6, 11.1], "bonds_at_the_saddle": "Al–H 2.98 Å", "log10_prefactor": 14.2}, {"step": "AlH2(N(CH3)3)* → AlH(N(CH3)3)* + H*", "times": "3", "rev-vdW-DF2": [-0.09, 0.36, 9.9, 10.5, 11.0], "r²SCAN+rVV10": [-0.05, 0.44, 9.1, 9.8, 10.4], "optB88-vdW": [-0.12, 0.37, 9.8, 10.5, 10.9], "RPBE": [-0.23, 0.32, 10.4, 10.9, 11.3], "bonds_at_the_saddle": "Al–H 2.82 Å", "log10_prefactor": 13.7}, {"step": "AlH(N(CH3)3)* → Al(N(CH3)3)* + H*", "times": "3", "rev-vdW-DF2": [-0.28, 0.29, 10.0, 10.5, 10.9], "r²SCAN+rVV10": [-0.28, 0.33, 9.6, 10.2, 10.6], "optB88-vdW": [-0.31, 0.26, 10.4, 10.8, 11.1], "RPBE": [-0.38, 0.35, 9.3, 9.9, 10.4], "bonds_at_the_saddle": "Al–H 3.05 Å", "log10_prefactor": 13.1}, {"step": "Al(N(CH3)3)* → Al* + N(CH3)3*", "times": "3", "rev-vdW-DF2": [-0.09, 0.68, 6.8, 7.9, 8.8], "r²SCAN+rVV10": [-0.04, 0.83, 5.1, 6.6, 7.7], "optB88-vdW": [-0.09, 0.65, 7.1, 8.3, 9.1], "RPBE": [0.21, 0.66, 7.0, 8.2, 9.0], "bonds_at_the_saddle": "Al–N 3.43 Å", "log10_prefactor": 13.9}, {"step": "N(CH3)3* → N(CH3)3(g)", "times": "3", "rev-vdW-DF2": [1.11, 1.11, 6.1, 7.9, 9.2], "r²SCAN+rVV10": [1.2, 1.2, 5.1, 7.1, 8.5], "optB88-vdW": [1.15, 1.15, 5.6, 7.5, 8.8], "RPBE": [0.3, 0.3, 13.0, 13.1, 13.1], "log10_prefactor": 17.6}, {"step": "2 H* → H2*", "times": "9/2", "rev-vdW-DF2": [0.8, 1.05, 2.4, 4.2, 5.6], "r²SCAN+rVV10": [0.92, 1.19, 0.9, 3.0, 4.5], "optB88-vdW": [0.87, 1.13, 1.5, 3.5, 5.0], "RPBE": [0.73, 1.05, 2.3, 4.2, 5.6], "bonds_at_the_saddle": "H–H 0.92 Å", "log10_prefactor": 13.4}, {"step": "H2* → H2(g)", "times": "9/2", "rev-vdW-DF2": [0.05, 0.05, 11.5, 11.4, 11.3], "r²SCAN+rVV10": [0.05, 0.05, 11.5, 11.4, 11.3], "optB88-vdW": [0.06, 0.06, 11.3, 11.3, 11.2], "RPBE": [-0.01, 0.0, 12.1, 11.9, 11.8], "log10_prefactor": 11.8}]}]}, "competing_reactions": {"fastest_steps_of_each_reactant_and_ligand": {"Ni(CO)4*": [{"step": "Ni(CO)4* → Ni(CO)3* + CO*", "values": "as above"}, {"step": "Ni(CO)4* → Ni(CO)4(g)", "rev-vdW-DF2": [2.14, 2.14, -3.6, 0.4, 3.2], "r²SCAN+rVV10": [2.46, 2.46, -6.9, -2.4, 0.8], "optB88-vdW": [2.34, 2.34, -5.7, -1.3, 1.7], "RPBE": [0.37, 0.37, 13.0, 13.1, 13.1], "log10_prefactor": 19.3}], "AlH3(N(CH3)3)*": [{"step": "AlH3(N(CH3)3)* → AlH2(N(CH3)3)* + H*", "values": "as above"}, {"step": "AlH3(N(CH3)3)* → AlH3* + N(CH3)3*", "rev-vdW-DF2": [0.0, 1.03, 3.4, 5.3, 6.5], "r²SCAN+rVV10": [0.12, 1.18, 1.8, 3.9, 5.4], "optB88-vdW": [-0.01, 1.02, 3.5, 5.3, 6.6], "RPBE": [0.14, 0.92, 4.6, 6.2, 7.3], "bonds_at_the_saddle": "Al–N 3.23 Å", "log10_prefactor": 14.3}, {"step": "AlH3(N(CH3)3)* → AlH3(N(CH3)3)(g)", "rev-vdW-DF2": [2.08, 2.08, -3.2, 0.5, 3.0], "r²SCAN+rVV10": [2.41, 2.41, -6.8, -2.5, 0.5], "optB88-vdW": [2.03, 2.03, -2.7, 0.9, 3.4], "RPBE": [1.3, 1.3, 5.1, 7.3, 8.8], "log10_prefactor": 18.7}], "CO*": [{"step": "CO* → C* + O*", "rev-vdW-DF2": [-2.45, 0.53, 7.4, 8.4, 9.0], "r²SCAN+rVV10": [-2.65, 0.62, 6.4, 7.5, 8.3], "optB88-vdW": [-2.54, 0.45, 8.2, 9.0, 9.6], "RPBE": [-2.36, 0.56, 7.0, 8.1, 8.8], "bonds_at_the_saddle": "C–O 2.07 Å", "log10_prefactor": 13.0}, {"step": "CO* → CO(g)", "values": "as above"}], "N(CH3)3*": [{"step": "N(CH3)3* → N(CH3)3(g)", "values": "as above"}, {"step": "N(CH3)3* → CH3N(CH2)CH3* + H*", "rev-vdW-DF2": [-0.57, 1.21, 1.5, 3.4, 4.8], "r²SCAN+rVV10": [-0.63, 1.29, 0.7, 2.7, 4.2], "optB88-vdW": [-0.64, 1.25, 1.1, 3.1, 4.5], "RPBE": [-0.49, 1.34, 0.1, 2.3, 3.8], "bonds_at_the_saddle": "C–H 1.51 Å", "log10_prefactor": 14.1}]}, "the_precursor_alone": {"about": "One dose and purge of the precursor on the clean face at 400 °C, in rev-vdW-DF2's simulation.", "gases_given_off_less_taken_up_per_nm2": {"CO(g)": 140000, "Ni(CO)4(g)": -35000}, "left_on_each_nm2": {"Ni*": 12, "C*": 2.6, "O*": 2.6}, "one_of_its_routes": "Ni(CO)4(g) → Ni(s) + 4 CO(g)", "steps": [{"step": "Ni(CO)4(g) → Ni(CO)4*", "values": "as above"}, {"step": "Ni(CO)4* → Ni(CO)3* + CO*", "values": "as above"}, {"step": "Ni(CO)3* → Ni(CO)2* + CO*", "values": "as above"}, {"step": "Ni(CO)2* → Ni(CO)* + CO*", "values": "as above"}, {"step": "Ni(CO)* → Ni* + CO*", "values": "as above"}, {"step": "CO* → CO(g)", "times": "4", "values": "as above"}, {"step": "Ni* → Ni(s)", "values": "as above"}]}, "by_thermodynamics": {"about": "Each reactant's most favourable overall reaction by itself or with the film, whatever its rate, among the calculated solids and this network's gases, by rev-vdW-DF2's free energy at 300 °C.", "Ni(CO)4": {"reaction": "11/3 Ni2Al3(s) + Ni(CO)4(g) → 4/3 Al2O3(s) + 25/3 NiAl(s) + 4 C(s)", "electronic energy, and free energy at 200, 300 and 400 °C with each gas at 1 bar, in eV": {"rev-vdW-DF2": [-15.42, -13.71, -13.37, -13.03], "r²SCAN+rVV10": [-16.81, -15.1, -14.76, -14.42], "optB88-vdW": [-15.7, -13.98, -13.65, -13.3], "RPBE": [-11.75, -10.04, -9.71, -9.36]}, "agreement": "The functionals agree on the sign at 300 °C, where they differ by up to 5.05 eV, or 39% of its mean size."}, "AlH3(N(CH3)3)": {"reaction": "AlH3(N(CH3)3)(g) → AlN(s) + 3 CH4(g)", "electronic energy, and free energy at 200, 300 and 400 °C with each gas at 1 bar, in eV": {"rev-vdW-DF2": [-4.87, -5.97, -6.21, -6.44], "r²SCAN+rVV10": [-5.29, -6.39, -6.63, -6.86], "optB88-vdW": [-4.94, -6.04, -6.27, -6.5], "RPBE": [-4.98, -6.09, -6.32, -6.55]}, "agreement": "The functionals agree on the sign at 300 °C, where they differ by up to 0.42 eV, or 7% of its mean size."}}, "decomposition_in_the_gas": {"method": "Single points in Gaussian bases in our DFT code, on PBE0-D3(BJ) structures, for the single steps that a search with the learned potential OrbMol-v2 found likeliest. Saddles have transition-state theory's rates, and bonds that break without one a ceiling, from rejoining at every collision. The rates are for 10 Pa of the vapour in 100 Pa of N2, and are forward ones alone, so less is lost where the products rejoin. Surfaces, chains and routes of several steps aren't counted, and can be far faster. Against 5 measured rates of silanes' and aluminium alkyls' eliminations at high pressure, the rates were off by a mean factor of 18.1 in ωB97M-V, 19.8 in PBE0-D3(BJ) and 86.0 in r²SCAN-D4. As free-energy barriers, in ωB97M-V, 8 differences between them of over 0.2 eV (0.68 on average) were 29% off, and 100% had the right sign. So ωB97M-V missed our pass mark (tenfold, with differences under 50% off and 85% right in sign). No transition metal's rate was checked, nor the slowing at low pressure. These rates aren't in the simulation.", "Ni(CO)4": {"fastest_at_400_°C": "Ni(CO)4 → Ni(CO)3 + CO", "doubts": ["Some of these results are doubtful; see the notes after them."], "log10 of a ceiling on the calculated channels' forward rate per second at 200, 300 and 400 °C": {"ωB97M-V": [4.4, 5.4, 6.0], "PBE0-D3(BJ)": [3.4, 4.7, 5.5], "r²SCAN-D4": [1.8, 3.6, 4.7], "ωB97M(2)": [0.3, 2.5, 3.9], "CCSD(T)": [2.6, 4.2, 5.1]}, "notes_on_the_results": {"doubts": ["ωB97M-V's energy of Ni(CO)4 → Ni(CO)3 + CO is 29 kJ/mol below CCSD(T)'s 131 (both electronic), so the main value is unsure."]}}, "AlH3(N(CH3)3)": {"fastest_at_400_°C": "AlH3(N(CH3)3) → AlH3 + N(CH3)3", "log10 of a ceiling on the calculated channels' forward rate per second at 200, 300 and 400 °C": {"ωB97M-V": [2.3, 4.2, 5.3], "PBE0-D3(BJ)": [2.3, 4.2, 5.3], "r²SCAN-D4": [2.0, 4.1, 5.2], "ωB97M(2)": [2.2, 4.2, 5.3], "CCSD(T)": [2.1, 4.1, 5.3]}}}}, "simulated_growth": {"about": "Simulated every 25 °C. Growth is the metal's atoms a nm² in the last cycle, and counts from 0.15. It's unlimited, as in chemical vapour deposition, if it's over 30 or if a dose of the precursor by itself still deposits over a quarter as much after 200 to 1,900 s of it, on the shared steps, which lack any traps or routes that this cycle's add. That deposit may then still be changing, by tenfold or more. What one reactant deposits otherwise is named at about that share, and etching is a net loss of the metal. Such rates assume an endless supply of gas. Self-limited growth needn't be saturated, since the cycle may clear the residues that stop a reactant by itself. A window is where growth is self-limited, the metal's share of the deposit is within 9 at.% of the film's, the precursor doesn't go on depositing with its residues, and no foreign solid is named. One is named only if it's favoured at the end of every dose (in unlimited growth, of the precursor's), among the elements and the incomplete set of compounds, nearly all binary, that were calculated. The face also has to hold over one atom a nm² of each of its foreign elements, even if only in whole ligands, so a solid may be favoured within a window too. Of several, the one that gains most for each of its atoms is named, though another may be more stable. All four functionals put every checked deposition from a halide, a carbonyl or RuO4 too far uphill, by about half of its enthalpy's mean size, so a lack of growth, or etching, may be false even where they agree.", "doubt": "Any metal from the precursor by itself grows at this compound face's rates, though it would soon cover the face, so such growth may be false. The precursor's carbon has no sink in the model's main runs, so any that stays shuts the face, and limits the growth by assumption. A lack of deposition by the precursor alone, or a window's upper end, is therefore no sign that it's stable. In the other limit, if its carbon can also become graphite with no barrier, which may be too easy, the precursor alone first goes on depositing at 75 °C in rev-vdW-DF2. Only bare C atoms and chains become graphite, so any other fragments can jam the face, and delay that by over 100 K. In rev-vdW-DF2 at 300 to 400 °C a dose converts or removes nearly all of the main solid in the one layer within reach, so with a deeper reach it might go on. Near or below the simulated amounts of O*, DFT's layers rebuild the face or react, so their saturation is unsure, and a real face may go on reacting.", "rev-vdW-DF2": {"outcomes": {"50 °C": "the cycles deposit an excess of the co-reactant's metal, with solid C favoured; the co-reactant by itself, from the clean face, goes on depositing its own metal", "75 °C": "unlimited growth, off the film's composition, with solid C favoured; the co-reactant by itself, from the clean face, goes on depositing its own metal", "100 °C": "the cycles deposit an excess of the co-reactant's metal, with solid Al2O3 favoured; the co-reactant by itself, from the clean face, goes on depositing its own metal", "125 to 275 °C": "unlimited growth, off the film's composition, with solid C favoured; the co-reactant by itself, from the clean face, goes on depositing its own metal", "300 to 325 °C": "unlimited growth, off the film's composition, with solid C favoured; a dose converts or removes nearly all of the main solid within reach, so the amounts may depend on that assumed depth; the co-reactant by itself, from the clean face, goes on depositing its own metal; the precursor by itself deposits more if its residues can form Ni3C (which is unstable to its elements at 300 °C, and so stands for an impure film)", "350 to 625 °C": "unlimited growth, off the film's composition, with solid C favoured; a dose converts or removes nearly all of the main solid within reach, so the amounts may depend on that assumed depth; the co-reactant by itself, from the clean face, goes on depositing its own metal", "650 °C": "unlimited growth, off the film's composition, with solid C favoured; the co-reactant by itself, from the clean face, goes on depositing its own metal"}, "°C": [100, 150, 200, 250, 300, 350, 400], "Ni in a cycle": [0.094, 8.1, 46, 830, 4400, 11000, 4800], "Al in a cycle": [12000000, 11000000, 11000000], "Ni from the precursor alone, with no sink for its carbon": [5.0, 75, 480, 2000, 3700, 1200, 430], "the same if its residues can form solids": [5.3, 81, 530, 1700, 6000, 280, 3.3], "Ni from the precursor alone, if its residues can form solids, and its carbon graphite, with no barrier": [5.0, 74, 480, 1700, 5900, 270, 3.3], "atoms from AlH3(N(CH3)3) alone, in one dose after a long exposure of the clean face": [2700000, 830000], "still_changing_in_the_last_cycle": "75, 125 to 175, 275 to 450 and 550 to 575 °C", "C left in broken ligands by its first dose": [0.85, 1.3, 1.3, 1.3, 1.5, 1.5, 2.6]}, "r²SCAN+rVV10": {"outcomes": {"50 °C": "no growth of Ni2Al3, with solid C favoured; the co-reactant by itself, from the clean face, goes on depositing its own metal", "75 to 100 °C": "the cycles deposit an excess of the co-reactant's metal, with solid C favoured; the co-reactant by itself, from the clean face, goes on depositing its own metal", "125 °C": "unlimited growth, off the film's composition, with solid C favoured; the co-reactant by itself, from the clean face, goes on depositing its own metal", "150 to 175 °C": "the cycles deposit an excess of the co-reactant's metal, with solid Al2O3 favoured; the co-reactant by itself, from the clean face, goes on depositing its own metal", "200 to 325 °C": "unlimited growth, off the film's composition, with solid C favoured; the co-reactant by itself, from the clean face, goes on depositing its own metal", "350 °C": "unlimited growth, off the film's composition, with solid C favoured; the co-reactant by itself, from the clean face, goes on depositing its own metal; the precursor by itself deposits more if its residues can form Ni3C (which is unstable to its elements at 300 °C, and so stands for an impure film)", "375 °C": "unlimited growth, off the film's composition, with solid C favoured; a dose converts or removes nearly all of the main solid within reach, so the amounts may depend on that assumed depth; the co-reactant by itself, from the clean face, goes on depositing its own metal; the precursor by itself deposits more if its residues can form Ni3C (which is unstable to its elements at 300 °C, and so stands for an impure film)", "400 to 650 °C": "unlimited growth, off the film's composition, with solid C favoured; a dose converts or removes nearly all of the main solid within reach, so the amounts may depend on that assumed depth; the co-reactant by itself, from the clean face, goes on depositing its own metal"}, "°C": [100, 150, 200, 250, 300, 350, 400], "Ni in a cycle": [0.051, 0.037, 1.8, 29, 430, 5400, 36000], "Al in a cycle": [34, 25000, 9900000, 11000000], "Ni from the precursor alone, with no sink for its carbon": [0, 0.92, 17, 200, 1900, 8300, 1700], "the same if its residues can form solids": [0, 0.84, 19, 150, 1400, 11000, 2700], "Ni from the precursor alone, if its residues can form solids, and its carbon graphite, with no barrier": [0, 0.82, 17, 150, 1400, 11000, 2700], "atoms from AlH3(N(CH3)3) alone, in one dose after a long exposure of the clean face": [34, 24000, 3600000, 4800000], "still_changing_in_the_last_cycle": "125 to 150, 200 to 300, 375 and 425 to 600 °C", "C left in broken ligands by its first dose": [0.1, 0.64, 1.2, 1.4, 1.6, 1.5, 1.5], "at_50_°C_where_the_cycles_give_no_growth": {"left_on_each_nm2": {"Al*": 5.9, "H*": 3.9, "Ni(CO)2*": 3.7, "AlH3(N(CH3)3)*": 3.3}, "most_limiting_step": "Ni(CO)* → Ni* + CO*, in the dose and purge of AlH3(N(CH3)3). Its barrier on the bare face is 1.10 eV. Made ten times faster both ways, it raises the growth a few cycles later from 0.0002 to 0.0018, the most of 16 tried that pile up no residue. Over the last 20 of 200 more cycles the mean growth is 0.0012 with that haste, and 0.00045 without. It makes a bare adatom, which real growth may not need."}}, "optB88-vdW": {"°C": [100, 150, 200, 250, 300, 350, 400], "Ni in a cycle": [9.8, 75, 280, 2300, 5800, 4900], "Al in a cycle": [11000000, 11000000], "Ni from the precursor alone, with no sink for its carbon": [22, 310, 1600, 5300, 25, 2.4, 2.3], "the same if its residues can form solids": [24, 350, 1500, 140, 230, 1.9, 0.68], "Ni from the precursor alone, if its residues can form solids, and its carbon graphite, with no barrier": [21, 300, 140, 200, 1.9, 0.67], "atoms from AlH3(N(CH3)3) alone, in one dose after a long exposure of the clean face": [1300000, 1200000], "still_changing_in_the_last_cycle": "75 to 100 and 325 to 475 °C", "C left in broken ligands by its first dose": [1.5, 1.7, 1.7, 1.8, 2.0, 2.6, 3.2]}, "RPBE": {"outcomes": {"50 to 125 °C": "the cycles deposit an excess of the co-reactant's metal, with solid Al2O3 favoured; the co-reactant by itself, from the clean face, goes on depositing its own metal", "150 to 225 °C": "the cycles deposit an excess of the co-reactant's metal; the co-reactant by itself, from the clean face, goes on depositing its own metal", "250 to 425 °C": "the cycles deposit an excess of the co-reactant's metal, off the film's composition; the co-reactant by itself, from the clean face, goes on depositing its own metal", "450 to 550 °C": "the cycles deposit an excess of the co-reactant's metal; the co-reactant by itself, from the clean face, goes on depositing its own metal", "575 to 650 °C": "the cycles deposit an excess of the co-reactant's metal, with solid AlN favoured; the co-reactant by itself, from the clean face, goes on depositing its own metal"}, "°C": [100, 150, 200, 250, 300, 350, 400], "Ni in a cycle": [0, 0.037, 0.072, 0.21, 0.26, 0.22, 0.19], "Al in a cycle": [1100000, 4400000, 9200000], "Ni from the precursor alone, with no sink for its carbon": [0, 0.025, 0.025, 0.036, 0.028, 0.029, 0.025], "Ni from the precursor alone, if its residues can form solids, and its carbon graphite, with no barrier": [0, 0.029, 0.025, 0.05, 0.034, 0.029, 0.028], "atoms from AlH3(N(CH3)3) alone, in one dose after a long exposure of the clean face": [1100000, 4400000, 9200000], "still_changing_in_the_last_cycle": "175 to 275 and 550 to 650 °C", "C left in broken ligands by its first dose": [0.088, 0.057, 0.02, 0.009, 0, 0, 0]}, "rev-vdW-DF2, if every adsorbate crowds every other": {"50 to 75 °C": "no growth of Ni2Al3, with solid C favoured; the co-reactant by itself, from the clean face, goes on depositing its own metal", "100 to 275 °C": "unlimited growth, off the film's composition, with solid C favoured; the co-reactant by itself, from the clean face, goes on depositing its own metal", "300 to 325 °C": "unlimited growth, off the film's composition, with solid C favoured; a dose converts or removes nearly all of the main solid within reach, so the amounts may depend on that assumed depth; the co-reactant by itself, from the clean face, goes on depositing its own metal; the precursor by itself deposits more if its residues can form Ni3C (which is unstable to its elements at 300 °C, and so stands for an impure film)", "350 °C": "unlimited growth, off the film's composition, with solid C favoured; a dose converts or removes nearly all of the main solid within reach, so the amounts may depend on that assumed depth; the co-reactant by itself, from the clean face, goes on depositing its own metal", "375 °C": "unlimited growth, off the film's composition; a dose converts or removes nearly all of the main solid within reach, so the amounts may depend on that assumed depth; the co-reactant by itself, from the clean face, goes on depositing its own metal; the precursor by itself deposits more if its residues can form Ni3C (which is unstable to its elements at 300 °C, and so stands for an impure film)", "400 to 550 °C": "unlimited growth, off the film's composition; the co-reactant by itself, from the clean face, goes on depositing its own metal; the precursor by itself deposits more if its residues can form Ni3C (which is unstable to its elements at 300 °C, and so stands for an impure film)", "575 to 650 °C": "unlimited growth, off the film's composition; the co-reactant by itself, from the clean face, goes on depositing its own metal"}}, "one_simulated_cycle": {"about": "Cycle 100 of rev-vdW-DF2's simulation at 75 °C, on each nm². Only the largest amounts are given.", "doses": [{"dose": "Ni(CO)4", "gases_given_off_less_taken_up": {"CO(g)": 2.2, "Ni(CO)4(g)": -0.56, "H2(g)": 0.4}, "left_after_its_purge": {"Al*": 12, "O*": 2.0, "CH*": 1.7, "H*": 1.4, "Ni(CO)2*": 1.3, "C*": 0.23}, "change_in_solids": {"Al(s)": -1.1, "NiAl3(s)": 0.45}}, {"dose": "AlH3(N(CH3)3)", "gases_given_off_less_taken_up": {"H2(g)": 1500, "AlH3(N(CH3)3)(g)": -1000, "N(CH3)3(g)": 1000, "CO(g)": 0.063}, "left_after_its_purge": {"Al*": 12, "O*": 2.0, "H*": 1.9, "CH*": 1.8, "Ni(CO)2*": 1.3, "AlH*": 0.4}, "change_in_solids": {"Al(s)": 1000, "NiAl3(s)": 0.1}}], "atoms_still_piling_up_in_each_cycle": {"H": 0.015}}, "simulated_window_up_to_400_°C": {"rev-vdW-DF2": "none", "r²SCAN+rVV10": "none", "optB88-vdW": "none", "RPBE": "none", "agreement": "No functional has one.", "rev-vdW-DF2, if every adsorbate crowds every other": "none"}}